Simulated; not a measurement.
{"formula": "C24H32N8O6S2", "space_group": "P-1", "property": "effective masses", "method": {"name": "r²SCAN+rVV10 without spin–orbit coupling or phonons, as the bare bands' conductivity masses, averaged over each edge's carriers at 300 K", "program": "The DFT code and BoltzTraP2 26.3.1"}, "notes": ["A carrier's mass is the harmonic mean over directions.", "The distance to the next band is the least at one k-point, among the states within 0.1 eV of the edge.", "A density-of-states mass gives the effective density of states at 300 K, and can lie under the conductivity mass where a band isn't parabolic.", "Values are capped at 50 mₑ. A heavier mass is only rough, and the interpolation's noise can make it far too light.", "Coordinates of k are in the reciprocal axes of the conventional cell.", "The remaining notes are on the crystal's structure and ground state.", "In a crystal of molecules, the gap in r²SCAN+rVV10 was typically 35 to 45% narrower than by G₀W₀ in our tests."], "structure": {"cell": {"a": 7.979, "b": 7.923, "c": 11.78, "alpha": 109.43, "beta": 93.87, "gamma": 102.34}, "sites": [["C", "2i", -0.0059, 0.0088, 0.1832], ["C", "2i", 0.0128, 0.1485, 0.6377], ["C", "2i", 0.1341, 0.8748, 0.3078], ["C", "2i", 0.1381, 0.9533, 0.2177], ["C", "2i", 0.1528, 0.014, 0.7622], ["C", "2i", 0.1597, 0.0934, 0.6711], ["C", "2i", 0.1623, 0.4257, 0.3994], ["C", "2i", 0.293, 0.5605, 0.5019], ["C", "2i", 0.3313, 0.418, 0.0227], ["C", "2i", 0.3482, 0.566, 0.6148], ["C", "2i", 0.351, 0.5005, 0.9238], ["C", "2i", 0.4765, 0.7371, 0.668], ["H", "2i", -0.0045, 0.0685, 0.1127], ["H", "2i", 0.0146, 0.208, 0.567], ["H", "2i", 0.0517, 0.481, 0.3845], ["H", "2i", 0.1143, 0.2986, 0.4166], ["H", "2i", 0.2191, 0.3904, 0.3154], ["H", "2i", 0.2182, 0.3005, -0.0044], ["H", "2i", 0.2465, 0.8338, 0.3356], ["H", "2i", 0.2647, 0.9724, 0.7904], ["H", "2i", 0.2432, 0.5609, 0.9125], ["H", "2i", 0.3005, 0.1425, 0.5407], ["H", "2i", 0.3073, 0.4628, 0.6548], ["H", "2i", 0.3204, 0.5215, 0.1085], ["H", "2i", 0.3573, 0.3958, 0.8372], ["H", "2i", 0.399, 0.0584, 0.634], ["H", "2i", 0.4713, 0.2929, 0.1147], ["H", "2i", 0.4961, 0.2455, 0.9653], ["O", "2i", 0.2747, 0.9712, 0.0264], ["O", "2i", 0.3789, 0.7135, 0.4846], ["O", "2i", 0.4219, 0.8608, 0.1686], ["N", "2i", 0.3074, 0.1248, 0.6218], ["N", "2i", 0.4358, 0.2004, 0.2163], ["N", "2i", 0.4861, 0.3505, 0.0435], ["N", "2i", 0.4984, 0.827, 0.5908], ["S", "2i", 0.326, 0.9914, 0.1519]], "relaxed_in": "r²SCAN+rVV10", "starting_structure": "a measured one from the Crystallography Open Database"}, "values": {"electron_mass_mₑ": 19, "electron_masses_by_direction_mₑ": {"at 5° from b": 12, "at 18° from the normal to the bc plane": 20, "at 19° from [10−1]": "over 50"}, "electron_density_of_states_mass_mₑ": 10, "effective_density_of_conduction_states_at_300_K_per_cm3": 8.3e+20, "conduction_bottom_at": "zone-boundary point k = (0, 0, 0.5)", "distance_to_the_next_conduction_band_eV": 0.03, "hole_mass_mₑ": 11, "hole_masses_by_direction_mₑ": {"at 14° from [110]": 4.6, "at 16° from [1−10]": 25, "at 7° from the normal to the ab plane": "over 50"}, "hole_density_of_states_mass_mₑ": 8.6, "effective_density_of_valence_states_at_300_K_per_cm3": 6.3e+20, "valence_top_at": "zone-boundary point k = (0, 0, 0.5)", "distance_to_the_next_valence_band_eV": 0.05}, "ground_state": {"method": "r²SCAN+rVV10", "program": "dft", "energy_above_hull_meV_per_atom": 246, "magnetic_order": "none"}, "notes_on_the_results": {"notes": ["Electrons, whose edge lies at the zone-boundary point k = (0, 0, 0.5): 11.6 mₑ at 5° from b, 19.5 at 18° from the normal to the bc plane and 53 at 19° from [10−1], with a harmonic mean of 19.2. Their density-of-states mass, with all bands and valleys, is 10.3 mₑ. At the edge's own wavevector, the next band lies 0.16 eV higher. Among the states within 0.1 eV of the edge, that vertical distance falls to about 0.03 eV.", "Holes, whose edge lies at the zone-boundary point k = (0, 0, 0.5): 4.56 mₑ at 14° from [110], 24.6 at 16° from [1−10] and 58 at 7° from the normal to the ab plane, with a harmonic mean of 10.8. Their density-of-states mass, with all bands and valleys, is 8.58 mₑ. At the edge's own wavevector, the next band lies 0.12 eV lower. Among the states within 0.1 eV of the edge, that vertical distance falls to about 0.05 eV."], "on_the_method": {"known_error": "We have no test on crystals of molecules or on bands as narrow as its electrons' and holes', whose masses depend strongly on the functional, and whose real carriers often hop as small polarons."}}, "run_times": {"this_property": ["r²SCAN+rVV10 single point with band energies, 5 runs (72 atoms, 18 k-points): from 11 s (bands at 1 k-point) to 79 s (bands at 320 k-points) on 16 vCPUs, summing to 3.7 min.", "BoltzTraP2, band interpolation and Boltzmann transport (72 atoms, 7 bands, 259 irreducible k-points): 3 s on 4 vCPUs (AMD EPYC).", "Together these used 60 vCPU-minutes."]}}